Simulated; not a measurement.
{"formula": "LiSr2Al(CN2)4", "space_group": "C2/c", "property": "orbital make-up of the electronic states", "method": {"name": "r²SCAN, with Löwdin's projections of the states", "program": "our DFT code", "known_error": "In our tests on 61 crystals, our DFT code and VASP agreed within 0.05 eV on a centre and 1 point on a share nine times in ten, but another choice of orbitals often changes a share by 10 to 60% of itself, and typically moves a centre by 0.1 eV, or by 0.3 for an early metal's d and 0.7 for a metal's p."}, "notes": ["Our DFT code projects the states on free atoms' orbitals, made orthogonal by Löwdin's method, and our own script averages over energy, so counts and shares are approximate.", "A shell's centre is the mean energy of the middle 80% of its filled states, over all its element's atoms, and its marks are the means around their 10% and 90% points. Its count includes its share of the bonds, so a formally empty shell has one too.", "What a shell has below the lowest energy that is counted, as in the 2s bands of N, O and F, is left out, so its count can be short.", "Energies are from the valence-band top, and states are counted down to −12 eV. A shell may have gaps between its marks, so its centre is a mean and needn't be a level. Weight in a distant band can pull a mark far out, and the centre too.", "The shares of the highest filled and the lowest empty state are means over any states that are degenerate with them. Those within 0.3 eV can differ, since a flatter band nearby can outweigh that state.", "The rest of the states lies in shells that aren't named, such as most elements' outer s, or in no orbital, as between the atoms. At the lowest empty state it is so large that the named shells are a poor description. Most metals' empty p shells aren't projected on, so their neighbours' counts and shares take in part of that weight.", "The empty d shell of Sr is projected on for the shares, and not for the counts.", "The d shell of Sr is wide enough to take in part of the neighbours' states, so its weight in the filled states can be too high.", "The remaining notes are on the crystal's structure and ground state.", "The gap in r²SCAN is typically 20 to 30% too narrow, by our tests."], "values": {"filled_shells": {"Al 3p": {"electrons_per_atom": 0.9, "centre_eV": -5.61, "lower_mark_eV": -6.8, "upper_mark_eV": -1.2}, "C 2p": {"electrons_per_atom": 1.9, "centre_eV": -4.62, "lower_mark_eV": -5.7, "upper_mark_eV": -3.9}, "N 2p": {"electrons_per_atom": 4.1, "centre_eV": -3.15, "lower_mark_eV": -6.3, "upper_mark_eV": -0.5}}, "shares_within_0.3_eV_of_the_valence_band_top_percent": {"N 2p": 95, "Sr 4d": 2, "the rest": 2}, "shares_within_0.3_eV_of_the_conduction_band_bottom_percent": {"Sr 4d": 43, "C 2p": 9, "N 2p": 7, "Al 3p": 3, "the rest": 38}, "shares_of_the_highest_filled_state_percent": {"N 2p": 98, "the rest": 1}, "shares_of_the_lowest_empty_state_percent": {"Sr 4d": 40, "C 2p": 6, "N 2p": 5, "Al 3p": 2, "the rest": 48}}, "structure": {"cell": {"a": 7.242, "b": 19.869, "c": 7.246, "beta": 119.51}, "sites": [["Li", "4e", 0, 0.1315, 0.25], ["Sr", "4e", 0, 0.6262, 0.25], ["Sr", "4e", 0, 0.8745, 0.25], ["Al", "4e", 0, 0.3669, 0.25], ["C", "8f", 0.1253, 0.2511, 0.1241], ["C", "8f", 0.233, 0.4774, 0.4813], ["N", "8f", 0.1203, 0.3136, 0.1287], ["N", "8f", 0.134, 0.1907, 0.1157], ["N", "8f", 0.219, 0.4145, 0.4678], ["N", "8f", 0.2514, 0.4626, -0.0009]], "relaxed_in": "r²SCAN", "starting_structure": "a calculated one from the Materials Cloud three-dimensional crystals database, as copied in the data set Massive Atomic Diversity"}, "ground_state": {"method": "r²SCAN", "program": "our DFT code", "energy_above_hull_meV_per_atom": 7, "magnetic_order": "none"}, "run_times": {"this_property": ["Our DFT code, r²SCAN single point with density of states, 2 runs (32 atoms, 4×4×4 k-mesh, 9×9×9 k-mesh for the density of states): 94 s to 2.8 min each on 16 vCPUs.", "Of these, the runs added for the analysis of the shells (methods run: r²SCAN) used 45 vCPU-minutes.", "Of these, the runs added for the analysis of the band edges (methods run: r²SCAN) used 25 vCPU-minutes.", "A calculation may also rest on runs that weren't added for it."]}}